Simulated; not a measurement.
{"conductor": "Mo (bcc)", "grain_boundary": "asymmetric 52.2° boundary (3 -4 0)/(2 -11 10) (Σ75)", "guest": "F", "series": ["F at the asymmetric 52.2° boundary (3 -4 0)/(2 -11 10) (Σ75) of Mo (bcc)", "5.37 guests per nm² at the asymmetric 52.2° boundary (3 -4 0)/(2 -11 10) (Σ75) of Mo (bcc)"], "method_of_the_energies": "Plane-wave PAW DFT in our DFT code, at 0 K, without vibrations or spin–orbit coupling. The periodic cell has 310 atoms, and two boundaries about 16 Å apart, which an inversion makes alike. r²SCAN relaxed its atoms (to 0.015 eV/Å, on a coarser mesh, and without the program's test for saddles) and its third vector. The energies are single points on a mesh of 14 k-points in the whole zone, in a single layer along the normal, with a Gaussian smearing of 0.15 eV extrapolated to none, and with the search for lower electronic states on. Those in PBEsol and RPBE are on r²SCAN's structures, scaled evenly to each method's own bulk volume. The plane waves fade out smoothly around 570 eV in r²SCAN, 510 eV in PBEsol and 510 eV in RPBE. The segregation energy is the mean cost of moving a guest to the boundary from the perfect crystal, so a negative one favours the boundary. In the perfect crystal the guest has the lowest of 3 forms that r²SCAN relaxed, in holes that a learned potential proposed or in an atom's place. That cell is fixed, and has 144 sites and 64 k-points. Any of the host's atoms that are gained or lost count at the bulk's energy. The clean boundary has the same cutoffs and k-points.", "method_of_the_resistance": "Landauer transmission at zero bias between two semi-infinite perfect crystals, from plane-wave PAW DFT in our DFT code, in r²SCAN, PBEsol and LAK (the meta-GGA of Lebeda, Aschebrock and Kümmel), all on one structure. The junction's potential comes from a slab of 444 atoms, with about 15 Å or more of each crystal, k-points that span 38 Å or more, a Gaussian smearing of 0.1 eV and no search for lower electronic states. Each crystal's potential comes from a bulk run of its own. The plane waves fade out smoothly around 570 eV in r²SCAN, 510 eV in PBEsol and 570 eV in LAK. The conductance per area, G, is averaged over the electrons' energies at 300 K, with the atoms at rest, and is summed over 32 inequivalent k-points in r²SCAN, on a fixed mesh of 10×6. With G₁ and G₂ the perfect crystals' ballistic conductances, the specific resistance is 1/G − (1/G₁ + 1/G₂)/2, a formula that takes the arriving electrons' directions to be randomised. 1 fΩ m² is 10⁻¹⁵ Ω m². The junction is one boundary of the periodic cell, cut midway to the next on each side, and not relaxed again. The program's second, refined self-consistent run was left out.", "structure_found_by": "The clean boundary is the lowest that r²SCAN relaxed after a search on learned potentials. Each of its repeats was given 8 guests. 2 independent searches, and one more from their best, made 1,719 trials on the learned PET-MAD-XS, many with annealing, that varied the guests' places and the host's atoms. The learned PET-MAD ranked the best, and another learned potential annealed the lowest again, which led to this form. r²SCAN relaxed 12 candidates, and this is the lowest that ended soundly, as the relaxation's mesh ranked them. No larger repeat was tried, and the search kept the boundary to a layer about 10 Å thick. The host could rebuild, so the added resistance includes any change of the host's own form, and the segregation energy any gain that the clean boundary's search had missed.", "tests": "For three lone O and C atoms at such boundaries in Ru and Cu, finer meshes at the boundary changed the segregation energy by at most 0.025 eV (2.5%). A finer sum over k-points, with 15 Å of each crystal in place of 11, changed the added resistance by at most 3% of itself. Thicker grains weren't tested with a guest. Without one, grains about 1.7 times as thick changed the resistance by 7% in MoSi2, by 4% in Cu and by under 2% in seven other conductors. On 15 ordered grain boundaries in 11 conductors, 25 Å of each crystal in the slab changed the resistance by at most 0.5%. As a second code, SIESTA with TBtrans repeated 21 of our smaller general boundaries and faults in PBEsol, on the same structures and by the same formula. Of those, 9 had guests, and all were drawn at random. Our DFT code's whole resistance differed from SIESTA's by a median 0.9%, and by at most 19%.", "lab_check": "We found no usable measurement of what a known amount of an impurity adds to a boundary's resistance. On elemental metals' clean boundaries this method missed its lab check, as in earlier studies, since real polycrystals resisted up to several times as much. These energies haven't been compared with measurements.", "geometry": {"chosen": "At random, from the boundaries with unlike planes on the two sides that fit a small periodic cell, are turned by over 15° and lie over 10° from a symmetric one, leaving out those near Σ3 to Σ11. It stands for a general boundary, but isn't a draw from a real film's.", "lower grain": {"plane": "(3 -4 0)", "along_x": "[0 0 -1]"}, "upper grain": {"plane": "(2 -11 10)", "along_x": "[-1 -2 -2]"}, "disorientation_deg": 52.2, "that_smallest_equivalent_rotation's_axis_from_the_boundary's_normal_deg": 90, "sigma": 75, "largest_strain_of_either_grain_in_the_plane_percent": 0.0, "r²SCAN_lattice_constants_A": [3.151, 3.151, 3.151]}, "doubts": ["Some of these results are doubtful; see the notes after them."], "guests_per_nm2": 5.37, "segregation_energy_eV": {"r²SCAN": -3.65, "PBEsol": -3.48, "RPBE": -3.39}, "resistance": {"r²SCAN": {"specific_resistance_fOhm_m2": 1.22, "conductance_per_fOhm_m2": 0.4822, "perfect_crystal's_ballistic_conductance_per_fOhm_m2": {"lower grain": 1.19, "upper grain": 1.17}, "percent_of_channels_reflected": {"lower grain": 59.4, "upper grain": 58.7}, "percent_that_must_reflect_for_want_of_a_channel_at_the_same_wavevector_of_this_cell": {"lower grain": 6.0, "upper grain": 4.0}, "change_in_the_resistance_on_every_other_k_point_percent": 0.1}, "PBEsol": {"specific_resistance_fOhm_m2": 1.16, "conductance_per_fOhm_m2": 0.5041, "perfect_crystal's_ballistic_conductance_per_fOhm_m2": {"lower grain": 1.22, "upper grain": 1.21}, "percent_of_channels_reflected": {"lower grain": 58.8, "upper grain": 58.2}, "percent_that_must_reflect_for_want_of_a_channel_at_the_same_wavevector_of_this_cell": {"lower grain": 5.0, "upper grain": 4.0}, "change_in_the_resistance_on_every_other_k_point_percent": -0.3}, "LAK": {"specific_resistance_fOhm_m2": 1.3, "conductance_per_fOhm_m2": 0.4588, "perfect_crystal's_ballistic_conductance_per_fOhm_m2": {"lower grain": 1.15, "upper grain": 1.13}, "percent_of_channels_reflected": {"lower grain": 59.9, "upper grain": 59.3}, "percent_that_must_reflect_for_want_of_a_channel_at_the_same_wavevector_of_this_cell": {"lower grain": 6.0, "upper grain": 4.0}, "change_in_the_resistance_on_every_other_k_point_percent": 0.4}}, "its_range_across_methods_as_percent_of_their_mean": 11.3, "resistivity_that_one_such_boundary_across_a_line_every_10_nm_would_add_uOhm_cm": {"r²SCAN": 12.2, "PBEsol": 11.6, "LAK": 13.0}, "the_clean_boundary": {"r²SCAN_energy_J_m2": 2.03, "specific_resistance_fOhm_m2": {"r²SCAN": 0.945, "PBEsol": 0.906, "LAK": 0.999}}, "added_resistance": {"fOhm_m2": {"r²SCAN": 0.28, "PBEsol": 0.255, "LAK": 0.301}, "as_percent_of_the_clean": {"r²SCAN": 29.6, "PBEsol": 28.2, "LAK": 30.1}, "agreement": "Every method has the resistance rise.", "fOhm_m2_on_every_other_k_point": {"r²SCAN": 0.284, "PBEsol": 0.252, "LAK": 0.309}}, "the_boundary": {"about": "In r²SCAN, against the perfect crystal with as many atoms. An atom is disturbed if its dozen or so nearest neighbours lie, as a root mean square, over 0.27 Å from their places on either side. Those counts, the distances and the holes are of the host's atoms alone. A guest's neighbours reach to 1.25 times its shortest bond to another element, allowing for the atoms' sizes.", "guests": [{"height_over_the_boundary's_plane_A": 0.6, "neighbours_A": [["Mo", 2.1], ["Mo", 2.21], ["F", 2.25], ["Mo", 2.36]], "Voronoi_volume_A3": 12.6, "Bader_charge_e": -0.76}, {"height_over_the_boundary's_plane_A": -0.1, "neighbours_A": [["Mo", 2.15], ["Mo", 2.21], ["Mo", 2.21]], "Voronoi_volume_A3": 13.4, "Bader_charge_e": -0.73}, {"height_over_the_boundary's_plane_A": -1.2, "neighbours_A": [["Mo", 2.05], ["Mo", 2.13], ["F", 2.25], ["Mo", 2.28]], "Voronoi_volume_A3": 12.8, "Bader_charge_e": -0.74}, {"height_over_the_boundary's_plane_A": 0.4, "neighbours_A": [["Mo", 2.17], ["Mo", 2.19], ["Mo", 2.19]], "Voronoi_volume_A3": 12.3, "Bader_charge_e": -0.74}, {"height_over_the_boundary's_plane_A": 1.1, "neighbours_A": [["Mo", 2.13], ["Mo", 2.22], ["Mo", 2.35], ["Mo", 2.36]], "Voronoi_volume_A3": 12.6, "Bader_charge_e": -0.77}, {"height_over_the_boundary's_plane_A": -1.1, "neighbours_A": [["Mo", 2.14], ["Mo", 2.17], ["Mo", 2.24]], "Voronoi_volume_A3": 13.9, "Bader_charge_e": -0.75}, {"height_over_the_boundary's_plane_A": -1.1, "neighbours_A": [["Mo", 2.15], ["Mo", 2.18], ["Mo", 2.24]], "Voronoi_volume_A3": 13.5, "Bader_charge_e": -0.74}, {"height_over_the_boundary's_plane_A": 1.4, "neighbours_A": [["Mo", 2.15], ["Mo", 2.16], ["Mo", 2.18]], "Voronoi_volume_A3": 12.4, "Bader_charge_e": -0.74}], "the_guest_in_the_bulk": {"sort": "in an atom's place", "neighbours_A": [["Mo", 2.16], ["Mo", 2.32], ["Mo", 2.32], ["Mo", 2.33], ["Mo", 2.34]], "Voronoi_volume_A3": 14.8, "Bader_charge_e": -0.79}, "with_the_guests": {"repeat's_area_A2": 148.9, "excess_volume_A3_per_A2": 0.72, "disturbed_atoms_per_nm2": 35.6, "thickness_of_their_layer_A": 6.5, "change_in_pairs_within_3.8_A_per_nm2": {"Mo–Mo": -21.5}, "shortest_distances_A": {"Mo–Mo": {"here": 2.42, "in_the_bulk": 2.73}}, "roomiest_hole's_distance_to_its_atoms_A": {"here": 2.83, "in_the_bulk": 1.76}}, "clean": {"repeat's_area_A2": 148.9, "excess_volume_A3_per_A2": 0.23, "disturbed_atoms_per_nm2": 31.6, "thickness_of_their_layer_A": 5.2, "change_in_pairs_within_3.8_A_per_nm2": {"Mo–Mo": -7.4}, "shortest_distances_A": {"Mo–Mo": {"here": 2.39, "in_the_bulk": 2.73}}, "roomiest_hole's_distance_to_its_atoms_A": {"here": 2.23, "in_the_bulk": 1.76}}}, "structure": {"repeat_in_the_plane_A": [[9.4523, 0.0, 0.0], [-3.1508, 15.7539, 0.0]], "lower_crystal": {"fills_the_heights_below_A": -0.158, "vectors_A": [[-3.1508, 0.0, 0.0], [0.0, -15.7539, 0.0], [1.5754, -2.2055, 0.3151]], "atoms_A": [["Mo", -4.726, -7.877, 0.0]]}, "atoms_between_A": [["Mo", 4.728, 7.881, -0.007], ["Mo", -1.575, 7.877, 0.0], ["Mo", 1.574, 7.873, 0.007], ["Mo", -0.012, 5.663, 0.284], ["Mo", 6.291, 5.656, 0.288], ["Mo", 3.142, 5.66, 0.288], ["Mo", 4.707, 3.458, 0.593], ["Mo", 7.857, 3.463, 0.596], ["Mo", 1.557, 3.466, 0.6], ["Mo", 3.136, 1.251, 0.931], ["Mo", -0.015, 1.251, 0.931], ["Mo", 6.285, 1.253, 0.932], ["Mo", 4.722, 14.796, 1.276], ["Mo", 1.571, 14.799, 1.285], ["Mo", -1.578, 14.795, 1.287], ["Mo", 3.166, 12.607, 1.628], ["Mo", 6.321, 12.61, 1.629], ["Mo", 0.018, 12.612, 1.634], ["Mo", 4.754, 10.428, 1.913], ["Mo", 1.603, 10.419, 1.914], ["Mo", -1.547, 10.422, 1.915], ["Mo", 0.023, 8.206, 2.169], ["Mo", 3.177, 8.205, 2.178], ["Mo", 6.323, 8.197, 2.188], ["Mo", 4.717, 5.976, 2.487], ["Mo", 1.568, 5.981, 2.498], ["Mo", 7.864, 5.985, 2.51], ["Mo", -0.033, 3.777, 2.773], ["Mo", 6.264, 3.777, 2.784], ["Mo", 3.115, 3.774, 2.791], ["Mo", 7.828, 1.57, 3.126], ["Mo", 4.671, 1.573, 3.128], ["Mo", 1.527, 1.586, 3.128], ["Mo", 6.271, 15.107, 3.486], ["Mo", -0.035, 15.104, 3.493], ["Mo", 3.127, 15.097, 3.495], ["Mo", 4.755, 12.901, 3.884], ["Mo", 1.597, 12.899, 3.889], ["Mo", -1.554, 12.897, 3.91], ["Mo", 6.362, 10.735, 4.144], ["Mo", 3.214, 10.734, 4.144], ["Mo", 0.066, 10.757, 4.157], ["Mo", 4.805, 8.519, 4.314], ["Mo", -1.497, 8.524, 4.327], ["Mo", 1.65, 8.525, 4.33], ["Mo", 3.167, 6.288, 4.624], ["Mo", 0.01, 6.297, 4.664], ["Mo", 6.324, 6.291, 4.69], ["Mo", 7.82, 4.079, 4.973], ["Mo", 4.671, 4.091, 4.991], ["Mo", 1.518, 4.102, 5.004], ["Mo", -0.096, 1.926, 5.271], ["Mo", 6.194, 1.922, 5.287], ["Mo", 3.044, 1.935, 5.323], ["Mo", -1.682, 15.45, 5.605], ["Mo", 1.485, 15.43, 5.608], ["Mo", 4.64, 15.425, 5.621], ["Mo", 3.206, 13.159, 6.2], ["Mo", 6.387, 13.204, 6.208], ["Mo", 4.881, 10.997, 6.374], ["Mo", 0.057, 13.156, 6.384], ["Mo", 1.736, 10.911, 6.393], ["Mo", -1.459, 10.909, 6.41], ["Mo", 0.166, 8.745, 6.442], ["Mo", 6.52, 8.669, 6.447], ["Mo", 3.338, 8.744, 6.48], ["F", 3.218, 6.627, 6.648], ["F", 0.03, 6.605, 6.783], ["F", 6.673, 6.526, 6.797], ["Mo", -0.185, 4.395, 7.075], ["Mo", 6.118, 4.381, 7.155], ["Mo", 2.998, 4.458, 7.303], ["Mo", 7.637, 2.348, 7.493], ["Mo", 4.494, 2.324, 7.524], ["Mo", 1.392, 2.472, 7.554], ["Mo", 2.928, 15.733, 7.608], ["Mo", 2.911, -0.019, 7.641], ["Mo", 9.241, 0.227, 7.671], ["F", 4.967, 8.001, 7.771], ["F", 4.62, 5.543, 8.254], ["F", 1.997, 6.234, 8.492], ["Mo", 1.742, 8.423, 8.605], ["Mo", 5.886, 9.764, 8.747], ["Mo", -0.988, 9.042, 8.752], ["Mo", 3.259, 10.533, 8.781], ["Mo", 0.549, 11.125, 8.782], ["Mo", 4.9, 12.754, 8.836], ["Mo", -2.022, 11.914, 8.839], ["F", -0.424, 5.594, 8.923], ["Mo", 2.3, 13.377, 8.977], ["F", 6.599, 6.337, 9.25], ["Mo", -0.247, 13.908, 9.402], ["Mo", -2.777, 14.632, 9.595], ["Mo", 4.057, 15.531, 9.762], ["Mo", 4.514, 0.437, 9.79], ["Mo", 1.91, 1.112, 9.857], ["Mo", 6.092, 2.643, 9.896], ["Mo", 8.787, 1.92, 9.919], ["Mo", 3.406, 3.331, 10.007], ["Mo", 0.855, 4.04, 10.141], ["Mo", 7.622, 4.697, 10.249], ["Mo", 4.964, 5.575, 10.414], ["Mo", 2.427, 6.373, 10.54], ["Mo", -0.236, 7.174, 10.671], ["Mo", 6.514, 7.917, 10.718], ["Mo", 3.896, 8.606, 10.795], ["Mo", 1.27, 9.344, 10.907], ["Mo", -1.394, 10.077, 11.011], ["Mo", 5.431, 10.822, 11.06], ["Mo", 2.83, 11.57, 11.151], ["Mo", 0.222, 12.237, 11.308], ["Mo", -2.401, 12.945, 11.454], ["Mo", 4.44, 13.689, 11.551], ["Mo", 1.835, 14.422, 11.658], ["Mo", -0.766, 15.168, 11.835], ["Mo", 9.228, 0.168, 11.947], ["Mo", 6.589, 0.915, 12.028], ["Mo", 3.971, 1.638, 12.098], ["Mo", 1.341, 2.377, 12.189], ["Mo", 8.148, 3.114, 12.275], ["Mo", 5.498, 3.848, 12.342], ["Mo", 2.878, 4.571, 12.469], ["Mo", 0.267, 5.311, 12.559], ["Mo", 7.082, 6.025, 12.66], ["Mo", 4.456, 6.762, 12.775], ["Mo", 1.83, 7.505, 12.901], ["Mo", -0.816, 8.242, 12.989], ["Mo", 6.005, 8.98, 13.106], ["Mo", 3.384, 9.711, 13.184], ["Mo", 0.756, 10.452, 13.306], ["Mo", -1.878, 11.178, 13.432], ["Mo", 4.947, 11.912, 13.526], ["Mo", 2.343, 12.646, 13.634], ["Mo", -0.274, 13.386, 13.755], ["Mo", 6.547, 14.119, 13.873], ["Mo", 3.931, 14.861, 13.974], ["Mo", 1.319, 15.606, 14.082], ["Mo", 1.848, 0.594, 14.198], ["Mo", 8.675, 1.333, 14.306], ["Mo", 6.044, 2.063, 14.402], ["Mo", 3.423, 2.805, 14.495], ["Mo", 0.792, 3.54, 14.587], ["Mo", 7.607, 4.275, 14.677], ["Mo", 4.984, 5.012, 14.789], ["Mo", 2.357, 5.741, 14.896], ["Mo", -0.277, 6.469, 14.997], ["Mo", 6.544, 7.203, 15.107], ["Mo", 3.913, 7.937, 15.209], ["Mo", 1.287, 8.671, 15.311], ["Mo", -1.349, 9.401, 15.422], ["Mo", 5.469, 10.134, 15.522], ["Mo", 2.85, 10.868, 15.627], ["Mo", 0.23, 11.602, 15.729], ["Mo", -2.393, 12.343, 15.834], ["Mo", 4.441, 13.077, 15.947], ["Mo", 1.824, 13.811, 16.054], ["Mo", -0.801, 14.554, 16.163]], "upper_crystal": {"fills_the_heights_above_A": 16.216, "vectors_A": [[-9.4523, 0.0, 0.0], [3.1508, -15.7539, 0.0], [-2.6256, 0.7352, 0.105]], "atoms_A": [["Mo", -7.102, -1.2, 16.163]]}}, "notes_on_the_results": {"doubts": ["The host has changed its form, which the added resistance includes. With the guests taken out again, r²SCAN relaxes it to 0.55 eV a repeat above the clean form, where it has 0.943 fΩ m² against the clean form's 0.945.", "Fewer than two of the independent searches ended on a form that r²SCAN puts within 0.03 J/m² of this one, so a lower one may well exist."]}, "run_times": ["search for the boundary's low forms, on the learned potentials PET-MAD-XS and PET-MAD, 3 runs: 4,754 to 5,262 s each on 32 vCPUs (AMD EPYC).", "anneals by molecular dynamics, and relaxations with a learned potential, and not DFT (310 atoms): 954 s on one shared H100.", "r²SCAN relaxation of a form of the boundary, in our DFT code, 12 runs (310 atoms): 433 to 1,318 s each on 32 vCPUs (AMD EPYC, Intel Xeon).", "r²SCAN single points of the grains' perfect crystals, in our DFT code, 2 runs (1 atoms): 6 to 13 s each on one H200.", "r²SCAN relaxation of the clean boundary, in our DFT code (294 atoms): 18 s on one H200.", "relaxations of the guest in the perfect crystal's holes, on the learned potential PET-MAD (145 atoms): 76 s on 32 vCPUs (AMD EPYC).", "r²SCAN relaxation of the guest in the perfect crystal, in our DFT code, 3 runs (144 to 145 atoms): 24 to 29 s each on one H200.", "r²SCAN single point of the perfect supercell, in our DFT code, 2 runs (144 atoms): 13 to 64 s each on one H200.", "r²SCAN single point of the guest in the perfect crystal, in our DFT code (144 atoms): 110 s on one H200.", "PBEsol relaxation of the bulk, in our DFT code (1 atoms): 7 s on 16 vCPUs (AMD EPYC).", "PBEsol single point of the guest in the perfect crystal, in our DFT code (144 atoms): 56 s on one H200.", "PBEsol single point of the perfect supercell, in our DFT code (144 atoms): 38 s on one H200.", "RPBE relaxation of the bulk, in our DFT code (1 atoms): 9 s on 16 vCPUs (AMD EPYC).", "RPBE single point of the guest in the perfect crystal, in our DFT code (144 atoms): 60 s on one H200.", "RPBE single point of the perfect supercell, in our DFT code (144 atoms): 38 s on one H200.", "r²SCAN single point of the bicrystal with its guests, in our DFT code (310 atoms): 243 s on one H100.", "PBEsol single point of the bicrystal with its guests, in our DFT code (310 atoms): 106 s on one H100.", "PBEsol single points of the grains' perfect crystals, in our DFT code (1 atoms): 12 s on one H200.", "RPBE single point of the bicrystal with its guests, in our DFT code (310 atoms): 113 s on one H100.", "RPBE single points of the grains' perfect crystals, in our DFT code (1 atoms): 12 s on one H200.", "r²SCAN single point of the bicrystal, in our DFT code (294 atoms): 183 s on one H200.", "PBEsol single point of the bicrystal, in our DFT code (294 atoms): 83 s on one H200.", "RPBE single point of the bicrystal, in our DFT code (294 atoms): 97 s on one H100.", "r²SCAN transmission in our DFT code, 2 runs (436 to 444 atoms): 944 to 1,054 s each on one H100.", "PBEsol transmission in our DFT code (444 atoms): 827 s on one H100.", "LAK transmission in our DFT code (444 atoms): 1,116 s on one H100.", "r²SCAN transmission in our DFT code (436 atoms): 541 s on one H200.", "PBEsol transmission in our DFT code (436 atoms): 451 s on one H200.", "LAK transmission in our DFT code (436 atoms): 591 s on one H200.", "r²SCAN relaxation of the boundary with its guests taken out again, in our DFT code (294 atoms): 2,394 s on 32 vCPUs (Intel Xeon)."]}